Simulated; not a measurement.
{"formula": "Ca2Au3In4", "space_group": "Pnma", "property": "electric field gradients and quadrupole couplings", "method": {"name": "r²SCAN", "program": "dft", "known_error": "These runs use's own PAW data, which differ from the ground state's."}, "notes": ["The gradients are for atoms at rest. Vzz is the tensor's principal value of largest size. A coupling is the size of eQVzz/h, for the isotope's tabulated quadrupole moment Q (Stone, IAEA, INDC(NDS)-0833, 2021). A site's number counts its element's sites in the structure's order.", "Spin–orbit coupling is left out, which can move the gradients at and beside Au and In. In our tests it moved some heavy elements' by next to nothing, and Bi's in Bi₂Se₃ by over half."], "caution": "Some of these results are doubtful; see the notes after them.", "structure": {"cell": {"a": 14.773, "b": 4.475, "c": 12.754}, "sites": [["Ca", "4c", 0.018, 0.25, 0.2133], ["Ca", "4c", 0.2905, 0.25, 0.0845], ["Au", "4c", 0.1211, 0.25, 0.4168], ["Au", "4c", 0.1308, 0.25, 0.7471], ["Au", "4c", 0.3761, 0.25, 0.578], ["In", "4c", 0.0051, 0.25, 0.5872], ["In", "4c", 0.0719, 0.25, 0.9603], ["In", "4c", 0.3026, 0.25, 0.3686], ["In", "4c", 0.3208, 0.25, 0.7828]], "relaxed_in": "r²SCAN", "starting_structure": "a measured one from the Crystallography Open Database"}, "values": {"sites": {"Ca1": {"Vzz_1e21_V_per_m2": 0.96, "asymmetry": 0.14, "isotope": "43Ca", "quadrupole_coupling_size_MHz": 0.944, "highest_NQR_line_MHz": 0.202}, "Ca2": {"Vzz_1e21_V_per_m2": -1.15, "asymmetry": 0.98, "isotope": "43Ca", "quadrupole_coupling_size_MHz": 1.13, "highest_NQR_line_MHz": 0.218}, "Au1": {"Vzz_1e21_V_per_m2": 22.4, "asymmetry": 0.38, "Vzz_axis": "towards a neighbouring Ca", "isotope": "197Au", "quadrupole_coupling_size_MHz": 297, "highest_NQR_line_MHz": 152}, "Au2": {"Vzz_1e21_V_per_m2": -13.2, "asymmetry": 0.93, "Vzz_axis": "towards a neighbouring In", "isotope": "197Au", "quadrupole_coupling_size_MHz": 174, "highest_NQR_line_MHz": 98.7}, "Au3": {"Vzz_1e21_V_per_m2": 10.5, "asymmetry": 0.84, "Vzz_axis": "at 77° to its shortest bond (to In)", "isotope": "197Au", "quadrupole_coupling_size_MHz": 139, "highest_NQR_line_MHz": 77.0}, "In1": {"Vzz_1e21_V_per_m2": 5.22, "asymmetry": 0.25, "isotope": "115In", "quadrupole_coupling_size_MHz": 97.5, "highest_NQR_line_MHz": 16.2}, "In2": {"Vzz_1e21_V_per_m2": 8.84, "asymmetry": 0.81, "isotope": "115In", "quadrupole_coupling_size_MHz": 165, "highest_NQR_line_MHz": 26.0}, "In3": {"Vzz_1e21_V_per_m2": -7.42, "asymmetry": 0.23, "isotope": "115In", "quadrupole_coupling_size_MHz": 139, "highest_NQR_line_MHz": 23.0}, "In4": {"Vzz_1e21_V_per_m2": -4.25, "asymmetry": 0.84, "isotope": "115In", "quadrupole_coupling_size_MHz": 79.2, "highest_NQR_line_MHz": 12.4}}}, "ground_state": {"method": "r²SCAN", "program": "dft", "energy_above_hull_meV_per_atom": 0, "magnetic_order": "none"}, "notes_on_the_results": {"notes": ["By Löwdin's projections in the DFT code, Au1's d orbitals hold 9.63 electrons, and dxy + dx²−y² − (dxz + dyz)/2 − dz² is −0.05, with z along the axis of Vzz; Au2's d orbitals hold 9.65 electrons, and dxy + dx²−y² − (dxz + dyz)/2 − dz² is +0.02, with z along the axis of Vzz; Au3's d orbitals hold 9.64 electrons, and dxy + dx²−y² − (dxz + dyz)/2 − dz² is −0.03, with z along the axis of Vzz. These counts move charge from anions to cations, so they compare only between sites with like neighbours, and to about 0.03 electron. A positive imbalance makes Vzz more positive, but uneven p orbitals, which aren't counted, often outweigh it.", "The gradient at Au1, Au2 and Au3 is less sure than the known error says. Those of linear gold(I) were 11 to 38% too small, and those of square-planar gold(III) up to 1.9 mm/s off, most of all where the measured one is near zero.", "At Ca1, Ca2, In1, In2, In3 and In4, a coarser mesh of k-points may change the gradient by up to a quarter, or by 0.04 × 10²¹ V/m² where it is small.", "Where the asymmetry is near 1, Vzz's sign and axis say little."]}, "run_times": {"this_property": ["r²SCAN single point with electric field gradients (36 atoms, 120 k-points): 37 s on 16 vCPUs (Intel Xeon).", "r²SCAN single point with electric field gradients on a coarser k-mesh as a check (36 atoms, 84 k-points): 1.7 min on 4 vCPUs (Intel Xeon).", "r²SCAN single point (36 atoms, 108 k-points): 86 s on 16 vCPUs (AMD EPYC).", "Together these used 40 vCPU-minutes."]}}